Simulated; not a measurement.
{"formula": "Sc4Mg3", "space_group": "I4/mmm", "property": "orbital make-up of the electronic states", "method": {"name": "r²SCAN, with Löwdin's projections of the states", "program": "our DFT code", "known_error": "In our tests on 61 crystals, our DFT code and VASP agreed within 0.05 eV on a centre and 1 point on a share nine times in ten, but another choice of orbitals often changes a share by 10 to 60% of itself, and typically moves a centre by 0.1 eV, or by 0.3 for an early metal's d and 0.7 for a metal's p."}, "notes": ["Our DFT code projects the states on free atoms' orbitals, made orthogonal by Löwdin's method, and our own script averages over energy, so counts and shares are approximate.", "A shell's centre is the mean energy of the middle 80% of its filled states, over all its element's atoms, and its marks are the means around their 10% and 90% points. Its count includes its share of the bonds, so a formally empty shell has one too.", "Energies are from the Fermi level, and states are counted down to −17 eV. A shell may have gaps between its marks, so its centre is a mean and needn't be a level. Weight in a distant band can pull a mark far out, and the centre too.", "Densities of states are of both spins, and are converged to about 5%, except beside narrow peaks and in dips. Those at the Fermi level are averaged over about 0.1 eV, so beside a steep edge they take in its tail.", "The rest of the states lies in shells that aren't named, such as most elements' outer s, or in no orbital, as between the atoms. Most metals' empty p shells aren't projected on, so their neighbours' counts and shares take in part of that weight.", "The d shell of Sc is wide enough to take in part of the neighbours' states, so its weight in the filled states and at the Fermi level can be too high.", "The remaining notes are on the crystal's structure and ground state.", "r²SCAN can give a metal moments that are too large, or that the real one lacks, and can choose the wrong order."], "caution": "The crystal's structure or ground state is in some doubt; see the notes after the results.", "values": {"filled_shells": {"Sc 3d": {"electrons_per_atom": 2.0, "centre_eV": -0.89, "lower_mark_eV": -2.2, "upper_mark_eV": -0.3}}, "states_at_the_fermi_level_per_eV_per_atom": 0.53, "mean_states_per_eV_per_atom_in_ranges_from_the_fermi_level": {"−1.5 to 0 eV": 0.89, "−0.3 to 0 eV": 0.65, "0 to 0.3 eV": 0.65, "0 to 1.5 eV": 1.01}, "shares_at_the_fermi_level_percent": {"Sc 3d": 70, "the rest": 30}, "states_at_the_fermi_level_per_eV_per_atom_of_its_element": {"Sc 3d": 0.65}}, "structure": {"cell": {"a": 3.275, "c": 31.203}, "sites": [["Sc", "4e", 0, 0, 0.1435], ["Sc", "4e", 0, 0, 0.4281], ["Mg", "2a", 0, 0, 0], ["Mg", "4e", 0, 0, 0.2837]], "relaxed_in": "r²SCAN", "starting_structure": "a calculated one from the Alexandria database"}, "ground_state": {"method": "r²SCAN", "program": "our DFT code", "energy_above_hull_meV_per_atom": 0, "magnetic_order": "antiferromagnetic", "kind_of_order_is_decided_in_this_method": false}, "notes_on_the_results": {"notes": ["Within 1.5 eV of the Fermi level the density of states, per eV and atom and averaged over about 0.1 eV, is highest (1.49) at −0.55 eV. It stays above half of that from −0.93 to −0.23 eV. Within 1.5 eV of the Fermi level it is lowest (0.53) at −0.05 eV.", "The remaining notes are on the crystal's structure and ground state.", "The magnetic order is undecided, since the lowest states are too close to rank with confidence."]}, "run_times": {"this_property": ["Our DFT code, r²SCAN single point with density of states (14 atoms, 363 k-points, 1,200-point k-mesh for the density of states, spin-polarised): 40 s on 16 vCPUs (AMD EPYC)."]}}